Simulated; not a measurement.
{"title": "N in place of Ge, by its depth in Ge(001)-2×1", "sort": "surface segregation", "process": "epitaxy on Ge from the vapour, or its doping, pretreatment or contamination", "equation": "N (deep) + Ge (shallow) → N (shallow) + Ge (deep)", "surface": "Ge(001)-2×1: rows of dimers, four to a cell. It is clean.", "series": [{"series": "surface segregation, as the dopant changes (crystal: Ge; face: (001)-2×1; cover: none; in a cell of four dimers)", "what_changes": "the dopant", "here": "N"}, {"series": "surface segregation, as the crystal changes (dopant: N; face: (001)-2×1; cover: none)", "what_changes": "the crystal", "here": "Ge, in a cell of four dimers"}, {"series": "surface segregation, as the face changes (dopant: N; crystal: Ge; cover: none)", "what_changes": "the face", "here": "(001)-2×1, in a cell of four dimers"}, {"series": "surface segregation, as the cover changes (dopant: N; crystal: Ge; face: (001)-2×1; in a cell of four dimers)", "what_changes": "the cover", "here": "none"}, {"series": "surface segregation, as the strain changes (dopant: N; crystal: Ge; face: (001)-2×1; cover: none; in a cell of four dimers)", "what_changes": "the strain", "here": "none"}], "method": {"slab": "The slab has 14 atomic layers, and was built at the bulk's r²SCAN+rVV10 lattice constants. Its lowest two layers are held, as is the underside's ending of H. The top's reconstruction and cover were chosen, and weren't tested against others. The dopant was relaxed from the lattice's sites, and from those with four neighbours in the lattice also with one bond stretched. No other form, such as an interstitial, was searched for. For this record DFT relaxed all but the 32 held atoms of the slab's 128 (Ge₁₁₁NH₁₆), in a periodic cell of 11.31 by 11.31 Å at 90° (1.28 nm²) that is 32.5 Å high.", "dft": "Plane-wave PAW DFT in our DFT code, with a cutoff of 510 eV (around which the plane waves fade out), a 2×2 mesh of k-points shifted from Γ by 0.5 and 0.5 of a step, Gaussian smearing of 0.02 eV and a dipole correction. Structures were converged on r²SCAN+rVV10's own forces, to 0.03 eV/Å unless a doubt says otherwise, by our optimiser, in which a learned potential only chooses the next point. Each energy is then a single point with a search for lower electronic states, magnetic ones included. The values in HSE06-D3(BJ), rev-vdW-DF2 and RPBE are such single points on r²SCAN+rVV10's structures, and not those methods' own minima or saddles. RPBE has no dispersion term, so can put a state that dispersion binds, as it does a large adsorbed molecule, far too high. The values on a finer k-mesh are single points on the same structures.", "search": "Each slab was relaxed by DFT from the built lattice, with no search for rebuilt forms, so a lower form may exist.", "warnings": "The optimiser's points go through the program's interface for dynamics, which can warn of a trajectory's energy whenever the search jumps to an unrelated structure. A real change of electronic state at a given structure shows against its single point, and is then listed as a doubt."}, "known_errors": ["This sort of step missed our check against measurements. Against 6 measured segregation enthalpies on Si(001) and Ge(001), r²SCAN+rVV10 was off by 0.29 eV on average (53% of their mean size), and too low in 4. On the same structures the error was 0.30 eV (53%) in HSE06-D3(BJ), 0.26 eV (47%) in rev-vdW-DF2, 0.28 eV (51%) in RPBE. Of 9 differences over 0.3 eV between those cases, r²SCAN+rVV10 had the right sign in 8, and was off by 0.39 eV (72%) on average. The references are all one laboratory's, from growth that may not have reached equilibrium, and no compound was checked.", "On our structures, mostly of non-metals, VASP's single points repeated 133 of r²SCAN+rVV10's barriers to 0.008 eV on average (1% of their mean size), and 159 reaction energies to 0.012 eV (1%). A finer k-mesh moved such values by under 0.01 eV on average (under 1%), and by 0.17 eV at most.", "Segregation energies can depend more on the k-mesh than that average, where the dopant gives a carrier. A dopant can also give its carrier to the surface's own states, and its energy then needn't have levelled off by the deep reference's layer.", "Energies are electronic ones, extrapolated to no smearing, with no zero-point, thermal or entropy terms and no spin–orbit coupling. They hold for this slab and coverage, and the slab's size wasn't varied for this case."], "doubts": ["Some of these results are doubtful; see the notes after them."], "values": [{"quantity": "segregation energy to the top atomic layer", "definition": "The neutral slab's energy with the N atom there, less that with it in the ninth atomic layer, so it's negative where the shallower site is favoured. There is one N atom to 128 Å² of the face, so neither state is the dilute bulk's.", "eV": {"r²SCAN+rVV10": -1.87, "HSE06-D3(BJ)": -1.84, "rev-vdW-DF2": -1.57, "RPBE": -1.6, "r²SCAN+rVV10 on a finer k-mesh": -1.86}, "agreement": "The slab's 3 methods with dispersion agree on the sign, and span 0.30 eV, or 16% of r²SCAN+rVV10's value. RPBE, without dispersion, has the same sign as r²SCAN+rVV10."}, {"quantity": "segregation energy to the second atomic layer", "definition": "As for the value before, at this site.", "eV": {"r²SCAN+rVV10": -1.04, "HSE06-D3(BJ)": -1.14, "rev-vdW-DF2": -0.93, "RPBE": -0.92, "r²SCAN+rVV10 on a finer k-mesh": -0.95}, "agreement": "The slab's 3 methods with dispersion agree on the sign, and span 0.21 eV, or 20% of r²SCAN+rVV10's value. RPBE, without dispersion, has the same sign as r²SCAN+rVV10."}, {"quantity": "segregation energy to the third atomic layer (between the dimer rows)", "definition": "As for the value before, at this site.", "eV": {"r²SCAN+rVV10": 0.12, "HSE06-D3(BJ)": 0.0, "rev-vdW-DF2": 0.19, "RPBE": 0.11, "r²SCAN+rVV10 on a finer k-mesh": 0.15}, "agreement": "The slab's 3 methods with dispersion span 0.19 eV, or 158% of r²SCAN+rVV10's value. RPBE, without dispersion, has the same sign as r²SCAN+rVV10."}, {"quantity": "segregation energy to the third atomic layer (under a dimer row)", "definition": "As for the value before, at this site.", "eV": {"r²SCAN+rVV10": -1.35, "HSE06-D3(BJ)": -1.42, "rev-vdW-DF2": -1.14, "RPBE": -1.12, "r²SCAN+rVV10 on a finer k-mesh": -1.27}, "agreement": "The slab's 3 methods with dispersion agree on the sign, and span 0.28 eV, or 21% of r²SCAN+rVV10's value. RPBE, without dispersion, has the same sign as r²SCAN+rVV10."}, {"quantity": "segregation energy to the fourth atomic layer (between the dimer rows)", "definition": "As for the value before, at this site.", "eV": {"r²SCAN+rVV10": 0.1, "HSE06-D3(BJ)": 0.1, "rev-vdW-DF2": 0.04, "RPBE": 0.04, "r²SCAN+rVV10 on a finer k-mesh": 0.14}, "agreement": "The slab's 3 methods with dispersion agree on the sign, and span 0.06 eV. RPBE, without dispersion, has the same sign as r²SCAN+rVV10."}, {"quantity": "segregation energy to the fourth atomic layer (under a dimer row)", "definition": "As for the value before, at this site.", "eV": {"r²SCAN+rVV10": -0.98, "HSE06-D3(BJ)": -1.07, "rev-vdW-DF2": -0.81, "RPBE": -0.78, "r²SCAN+rVV10 on a finer k-mesh": -0.9}, "agreement": "The slab's 3 methods with dispersion agree on the sign, and span 0.26 eV, or 27% of r²SCAN+rVV10's value. RPBE, without dispersion, has the same sign as r²SCAN+rVV10."}, {"quantity": "segregation energy to the sixth atomic layer", "definition": "As for the value before, at this site.", "eV": {"r²SCAN+rVV10": -0.14, "HSE06-D3(BJ)": -0.14, "rev-vdW-DF2": -0.12, "RPBE": -0.11, "r²SCAN+rVV10 on a finer k-mesh": -0.11}, "agreement": "The slab's 3 methods with dispersion agree on the sign, and span 0.02 eV, or 14% of r²SCAN+rVV10's value. RPBE, without dispersion, has the same sign as r²SCAN+rVV10."}], "notes": ["HSE06-D3(BJ)'s values are less sure, since the program warned of the state “N in the top atomic layer” (gap may close).", "In HSE06-D3(BJ) the total moment of 6 of the states doesn't fit the number of electrons, since levels are partly filled over the k-points. A state with a gap may lie lower in that method."], "states": {"about": "All of these are r²SCAN+rVV10's, unless a key names another method. An atom's number is its place in the cell, and a bonded neighbour is any atom within about 1.3 times the sum of the covalent radii, which at a saddle can be a mere contact. Bader's charges are left out where their basins were doubtful, and on a slab with covalent bonds between like atoms, where their signs can mislead. Löwdin's are on another scale, and are too positive by the electrons that their orbitals miss, as their mean shows. Atoms' moments are Hirshfeld's. A slab's gap and edges are those of the whole thin slab at its k-points, surface states and underside included, so they aren't the material's own. Those points omit Γ, so they can overstate even the slab's gap, and serve only to compare states. The dipole is the whole cell's, and is positive where its positive end is on top.", "each": [{"state": "N in the top atomic layer", "formula": "Ge₁₁₁NH₁₆", "forms_relaxed_by_dft": 2, "bonded_neighbours_Å": {"N6": "Ge13 1.90, Ge12 1.90, Ge8 1.97"}, "loewdin_charges_e": {"N6": -0.74, "mean of all atoms": 0.03}, "moments_muB": {"cell": 0.52}, "gap_eV": {"r²SCAN+rVV10": 0.01, "HSE06-D3(BJ)": 0.06}, "dipole_e_Å": -0.23, "positions_Å": "N6 6.18 6.17 24.48; Ge8 7.40 7.39 25.42; Ge12 7.01 4.55 23.92; Ge13 4.55 7.01 23.92"}, {"state": "N in the second atomic layer", "formula": "Ge₁₁₁NH₁₆", "forms_relaxed_by_dft": 6, "bonded_neighbours_Å": {"N12": "Ge6 2.00, Ge22 2.04, Ge20 2.07, Ge4 2.19"}, "loewdin_charges_e": {"N12": -0.68, "mean of all atoms": 0.03}, "gap_eV": {"r²SCAN+rVV10": 0.0, "HSE06-D3(BJ)": 0.0}, "dipole_e_Å": -0.12, "positions_Å": "Ge4 8.38 3.55 25.10; Ge6 6.38 6.15 24.32; N12 7.16 4.48 23.53; Ge20 5.87 3.09 22.70; Ge22 8.46 5.53 22.36"}, {"state": "N in the third atomic layer (between the dimer rows)", "formula": "Ge₁₁₁NH₁₆", "forms_relaxed_by_dft": 3, "bonded_neighbours_Å": {"N20": "Ge26 1.96, Ge9 1.96, Ge27 1.96"}, "loewdin_charges_e": {"N20": -0.72, "mean of all atoms": 0.03}, "moments_muB": {"cell": 1.0, "Ge12": 0.33, "Ge4": 0.15}, "gap_eV": {"r²SCAN+rVV10": 0.32, "HSE06-D3(BJ)": 0.58}, "band_edges_from_the_vacuum_eV": {"r²SCAN+rVV10": {"highest_filled": -4.9, "lowest_empty": -4.58}, "HSE06-D3(BJ)": {"highest_filled": -4.95, "lowest_empty": -4.37}}, "dipole_e_Å": -0.11, "positions_Å": "Ge9 4.32 1.56 23.48; N20 5.43 2.59 22.23; Ge26 6.81 1.55 21.31; Ge27 4.43 3.99 21.28"}, {"state": "N in the third atomic layer (under a dimer row)", "formula": "Ge₁₁₁NH₁₆", "forms_relaxed_by_dft": 3, "bonded_neighbours_Å": {"N22": "Ge28 2.01, Ge30 2.01, Ge12 2.11, Ge14 2.11"}, "loewdin_charges_e": {"N22": -0.68, "mean of all atoms": 0.03}, "gap_eV": {"r²SCAN+rVV10": 0.0, "HSE06-D3(BJ)": 0.0}, "dipole_e_Å": -0.14, "positions_Å": "Ge12 7.40 4.47 23.52; Ge14 9.57 6.85 23.52; N22 8.49 5.66 22.16; Ge28 9.70 4.44 21.12; Ge30 7.27 6.88 21.12"}, {"state": "N in the fourth atomic layer (between the dimer rows)", "formula": "Ge₁₁₁NH₁₆", "forms_relaxed_by_dft": 3, "bonded_neighbours_Å": {"N27": "Ge38 2.10, Ge35 2.11, Ge21 2.16, Ge20 2.17"}, "loewdin_charges_e": {"N27": -0.64, "mean of all atoms": 0.03}, "gap_eV": {"r²SCAN+rVV10": 0.0, "HSE06-D3(BJ)": 0.0}, "dipole_e_Å": -0.2, "positions_Å": "Ge20 5.48 3.03 22.40; Ge21 3.04 5.48 22.40; N27 4.25 4.25 21.09; Ge35 3.06 3.06 19.83; Ge38 5.45 5.45 19.85"}, {"state": "N in the fourth atomic layer (under a dimer row)", "formula": "Ge₁₁₁NH₁₆", "forms_relaxed_by_dft": 3, "bonded_neighbours_Å": {"N30": "Ge38 2.07, Ge22 2.08, Ge24 2.08, Ge40 2.09"}, "loewdin_charges_e": {"N30": -0.65, "mean of all atoms": 0.03}, "gap_eV": {"r²SCAN+rVV10": 0.0, "HSE06-D3(BJ)": 0.0}, "dipole_e_Å": -0.19, "positions_Å": "Ge22 8.28 5.89 22.12; Ge24 5.89 8.28 22.12; N30 7.07 7.07 20.91; Ge38 5.83 5.83 19.82; Ge40 8.33 8.33 19.83"}, {"state": "N in the sixth atomic layer", "formula": "Ge₁₁₁NH₁₆", "forms_relaxed_by_dft": 3, "bonded_neighbours_Å": {"N44": "Ge52 2.08, Ge54 2.12, Ge38 2.13, Ge36 2.14"}, "loewdin_charges_e": {"N44": -0.64, "mean of all atoms": 0.03}, "gap_eV": {"r²SCAN+rVV10": 0.0, "HSE06-D3(BJ)": 0.0}, "dipole_e_Å": -0.27, "positions_Å": "Ge36 8.24 2.96 19.45; Ge38 5.83 5.45 19.45; N44 7.05 4.22 18.20; Ge52 5.85 3.01 16.99; Ge54 8.29 5.47 17.04"}, {"state": "N in the ninth atomic layer", "formula": "Ge₁₁₁NH₁₆", "forms_relaxed_by_dft": 3, "bonded_neighbours_Å": {"N70": "Ge59 2.12, Ge76 2.13, Ge77 2.13, Ge62 2.13"}, "loewdin_charges_e": {"N70": -0.64, "mean of all atoms": 0.03}, "gap_eV": {"r²SCAN+rVV10": 0.0, "HSE06-D3(BJ)": 0.0}, "dipole_e_Å": -0.26, "positions_Å": "Ge59 4.43 4.43 15.21; Ge62 6.88 6.88 15.24; N70 5.66 5.66 14.00; Ge76 6.90 4.42 12.80; Ge77 4.42 6.90 12.80"}]}, "notes_on_the_results": {"doubts": ["The slab is bonded otherwise in the state “N in the third atomic layer (between the dimer rows)” than in “N in the ninth atomic layer” (Ge12–N20 parted), so the energy between them includes that rebuilding."]}, "run_times": ["r²SCAN+rVV10 relaxation in our DFT code, with the learned potential PET-MAD choosing the steps, 26 runs (128 atoms): 249 to 1,247 s each on 32 vCPUs (AMD EPYC, Intel Xeon).", "r²SCAN+rVV10 single point in our DFT code, with a search for lower electronic states, 26 runs (128 atoms): 188 to 582 s each on 32 vCPUs (AMD EPYC, Intel Xeon).", "rev-vdW-DF2 single point in our DFT code, with a search for lower electronic states, 8 runs (128 atoms): 169 to 353 s each on 32 vCPUs (AMD EPYC, AMD EPYC 9755, Intel Xeon).", "RPBE single point in our DFT code, with a search for lower electronic states, 8 runs (128 atoms): 198 to 812 s each on 32 vCPUs (AMD EPYC, AMD EPYC 9755, Intel Xeon).", "HSE06-D3(BJ) single point in our DFT code, with a search for lower electronic states, 8 runs (128 atoms): 38 to 59 s each on one H100.", "r²SCAN+rVV10 single point in our DFT code, with a search for lower electronic states, 8 runs (128 atoms): 362 to 1,069 s each on 60 vCPUs (AMD EPYC)."]}